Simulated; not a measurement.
{"formula": "YPt4In", "space_group": "F-43m", "property": "electric field gradients and quadrupole couplings", "method": {"name": "r²SCAN", "program": "dft", "known_error": "These runs use's own PAW data, which differ from the ground state's."}, "notes": ["The gradients are for atoms at rest. Vzz is the tensor's principal value of largest size.", "Spin–orbit coupling is left out, which can move the gradients at and beside Pt and In. In our tests it moved some heavy elements' by next to nothing, and Bi's in Bi₂Se₃ by over half.", "We haven't compared a gradient at Pt with measurement, so the known error doesn't cover it."], "structure": {"cell": {"a": 7.588}, "sites": [["Y", "4a", 0, 0, 0], ["Pt", "16e", 0.6246, 0.6246, 0.6246], ["In", "4c", 0.25, 0.25, 0.25]], "relaxed_in": "r²SCAN", "starting_structure": "a calculated one from the Alexandria database"}, "values": {"sites": {"Y": {"Vzz_1e21_V_per_m2": 0.0}, "Pt": {"Vzz_1e21_V_per_m2": -31.0, "asymmetry": 0.0, "Vzz_axis": "along ⟨111⟩"}, "In": {"Vzz_1e21_V_per_m2": 0.0}}}, "ground_state": {"method": "r²SCAN", "program": "dft", "energy_above_hull_meV_per_atom": 42, "magnetic_order": "none"}, "notes_on_the_results": {"notes": ["Among the atoms of Pt, Vzz lies along 4 different directions.", "By Löwdin's projections in the DFT code, Pt's d orbitals hold 8.99 electrons, and dxy + dx²−y² − (dxz + dyz)/2 − dz² is +0.12, with z along the axis of Vzz. These counts move charge from anions to cations, so they compare only between sites with like neighbours, and to about 0.03 electron. A positive imbalance makes Vzz more positive, but uneven p orbitals, which aren't counted, often outweigh it.", "The gradient at Pt is what is left of large parts that cancel."]}, "run_times": {"this_property": ["r²SCAN single point with electric field gradients (6 atoms, 15×15×15 k-mesh): 19 s on 4 vCPUs (Intel Xeon).", "r²SCAN single point with electric field gradients on a coarser k-mesh as a check (6 atoms, 12×12×12 k-mesh): 25 s on 4 vCPUs (Intel Xeon).", "r²SCAN single point (6 atoms, 9×9×9 k-mesh): 11 s on 4 vCPUs (AMD EPYC).", "Together these used 3.7 vCPU-minutes."]}}